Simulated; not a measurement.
{"formula": "Pd6PtAg5", "space_group": "Immm", "property": "electric field gradients and quadrupole couplings", "method": {"name": "r²SCAN", "program": "our DFT code", "known_error": "These runs use's own PAW data, which differ from the ground state's."}, "notes": ["The gradients are for atoms at rest. Vzz is the tensor's principal value of largest size. A coupling is the size of eQVzz/h, for the isotope's tabulated quadrupole moment Q (Stone, IAEA, INDC(NDS)-0833, 2021). A site's number counts its element's sites in the structure's order.", "Spin–orbit coupling is left out, which can move the gradients at and beside Pt. In our tests it moved some heavy elements' by next to nothing, and Bi's in Bi₂Se₃ by over half.", "We haven't compared a gradient at Pt with measurement, so the known error doesn't cover it."], "caution": "Some of these results are doubtful; see the notes after them.", "values": {"sites": {"Pd1": {"Vzz_1e21_V_per_m2": 1.36, "asymmetry": 0.38, "isotope": "105Pd", "quadrupole_coupling_size_MHz": 21.8, "highest_NQR_line_MHz": 6.35}, "Pd2": {"Vzz_1e21_V_per_m2": -2.69, "asymmetry": 0.08, "isotope": "105Pd", "quadrupole_coupling_size_MHz": 42.9, "highest_NQR_line_MHz": 12.8}, "Pt": {"Vzz_1e21_V_per_m2": -4.85, "asymmetry": 0.86, "Vzz_axis": "along c"}, "Ag1": {"Vzz_1e21_V_per_m2": 1.67, "asymmetry": 0.25}, "Ag2": {"Vzz_1e21_V_per_m2": 0.46, "asymmetry": 0.44}, "Ag3": {"Vzz_1e21_V_per_m2": -1.72, "asymmetry": 0.25}}}, "structure": {"cell": {"a": 3.97, "b": 7.98, "c": 11.992}, "sites": [["Pd", "4g", 0, 0.2416, 0], ["Pd", "8l", 0, 0.2529, 0.3343], ["Pt", "2b", 0, 0.5, 0.5], ["Ag", "2c", 0.5, 0.5, 0], ["Ag", "4i", 0, 0, 0.1688], ["Ag", "4j", 0.5, 0, 0.3358]], "relaxed_in": "r²SCAN", "starting_structure": "a calculated one from the Alexandria database"}, "ground_state": {"method": "r²SCAN", "program": "our DFT code", "energy_above_hull_meV_per_atom": 28, "magnetic_order": "none"}, "notes_on_the_results": {"notes": ["At Pt, a coarser mesh of k-points changes the gradient by 10%.", "By Löwdin's projections in our DFT code, Pt's d orbitals hold 9.11 electrons, and dxy + dx²−y² − (dxz + dyz)/2 − dz² is −0.09, with z along the axis of Vzz. These counts move charge from anions to cations, so they compare only between sites with like neighbours, and to about 0.03 electron. A positive imbalance makes Vzz more positive, but uneven p orbitals, which aren't counted, often outweigh it.", "The gradient at Pd1, Pd2 and Pt is what is left of large parts that cancel. In our repeats of gradients over 0.3 × 10²¹ V/m² that passed our other checks, our DFT code's and VASP's sizes differed by over a quarter at 3 of 36 sites of Pd.", "At Pd1, Pd2, Ag1, Ag2 and Ag3, a coarser mesh of k-points may change the gradient by up to a quarter, or by 0.04 × 10²¹ V/m² where it is small.", "Where the asymmetry is near 1, Vzz's sign and axis say little."]}, "run_times": {"this_property": ["Our DFT code, r²SCAN single point with electric field gradients (12 atoms, 1,080 k-points): 75 s on 4 vCPUs (Intel Xeon).", "Our DFT code, r²SCAN single point with electric field gradients on a coarser k-mesh as a check (12 atoms, 540 k-points): 63 s on 4 vCPUs (Intel Xeon).", "Our DFT code, r²SCAN single point (12 atoms, 540 k-points): 17 s on 16 vCPUs (AMD EPYC).", "Together these used 14 vCPU-minutes."]}}